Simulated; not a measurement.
{"formula": "Pt5Ga3", "space_group": "Cmmm", "property": "relaxed structure and formation energy", "method": {"name": "r²SCAN", "program": "our DFT code", "known_error": "On alloys and other crystals with few anions or none in our tests, it missed measured formation enthalpies by 0.05 eV per atom and volumes by 1.5% on average."}, "notes": ["The values with spin–orbit coupling rest on a further run, with no atom moved. All the others leave it out. In our tests on six compounds, our DFT code and VASP differed by 0.01 eV per atom on average in the coupling's effect on the formation energy.", "The hull is built from a list of measured and predicted phases of these elements, in the same method. Most of those were relaxed by a learned potential and then loosely by DFT, which in a few left the potential's cell as it was.", "In our tests the cohesive energies of 22 transition metals missed by 0.4 eV per atom on average, and a compound carries its elements' errors in proportion.", "The states at the Fermi level are averaged over about 0.1 eV.", "A label such as Pt1 counts that element's sites, in the structure's order.", "The formation energy is relative to fcc Pt and α-Ga."], "structure": {"cell": {"a": 7.491, "b": 8.029, "c": 3.956}, "sites": [["Pt", "2a", 0, 0, 0], ["Pt", "4e", 0.25, 0.25, 0], ["Pt", "4h", 0.2932, 0, 0.5], ["Ga", "2b", 0.5, 0, 0], ["Ga", "4j", 0, 0.2137, 0.5]], "relaxed_in": "r²SCAN", "before_relaxation": {"source": "a measured one from the Crystallography Open Database", "space_group": "Cmmm", "cell": {"a": 7.44, "b": 8.031, "c": 3.948}, "sites": [["Pt", "2a", 0, 0, 0], ["Pt", "4e", 0.25, 0.25, 0], ["Pt", "4h", 0.275, 0, 0.5], ["Ga", "2b", 0.5, 0, 0], ["Ga", "4j", 0, 0.25, 0.5]]}}, "values": {"formation_energy_eV_per_atom": -0.588, "energy_above_hull_meV_per_atom": 23, "cohesive_energy_eV_per_atom": 5.2, "band_gap_eV": 0.0, "states_at_fermi_level_per_eV_per_atom": 0.31, "unenhanced_sommerfeld_coefficient_mJ_per_K2_per_mol_of_atoms": 0.74, "density_g_per_cm3": 16.54, "volume_Å3_per_atom": 14.87, "magnetic_order": "none", "formation_energy_with_spin_orbit_eV_per_atom": -0.549, "band_gap_with_spin_orbit_eV": 0.0, "states_at_fermi_level_with_spin_orbit_per_eV_per_atom": 0.34, "dimensions_of_bonding": 3, "is_polar": false, "nearest_neighbours_Å": {"Pt–Ga": 2.51}, "neighbours": {"Pt1": "4 Ga at 2.62 Å and 8 Pt (4 at 2.75 and 4 at 2.96 Å) [cuboctahedron]", "Pt2": "6 Ga (4 at 2.74 and 2 at 2.75 Å) and 6 Pt (2 at 2.75 and 4 at 2.84 Å) [cuboctahedron]", "Pt3": "6 Ga (2 at 2.51, 2 at 2.77 and 2 at 2.79 Å) and 6 Pt (4 at 2.84 and 2 at 2.96 Å)", "Ga1": "8 Pt (4 at 2.51 and 4 at 2.75 Å) and 4 Ga at 3.03 Å [distorted cuboctahedron]", "Ga2": "10 Pt at 2.62 to 2.79 Å and 2 Ga at 3.03 Å"}, "lowest_mixture_of_other_formulas": [{"formula": "Pt3Ga2", "space_group": "P6_3/mmc", "share_of_atoms": 0.625, "formation_energy_eV_per_atom": -0.632, "structure_is_by_analogy": true}, {"formula": "Pt2Ga", "space_group": "Pnma", "share_of_atoms": 0.375, "formation_energy_eV_per_atom": -0.576, "structure_is_by_analogy": true}], "energy_above_that_mixture_meV_per_atom": 23}, "measured": ["Measured at an unlisted temperature: a = 7.440 Å, b = 8.031 Å and c = 3.948 Å (Zeitschrift für Metallkunde 51, 327, 1960; COD 1523253). The relaxed volume is 0.9% larger. In the measured cell, the relaxed fractional coordinates put every atom within 0.30 Å of its measured place.", "Measured: volume 14.74 Å³/atom (diffraction)."], "notes_on_the_results": {"notes": ["DFT reaches this structure both by itself and after a learned potential has taken the relaxation's first steps. No distortion of lower symmetry was looked for, except any that an order of spins or orbitals brings, so the crystal may be unstable against one.", "An estimate puts this formula's other structure higher. It rests on a stored DFT result in VASP's r²SCAN, shifted by a fit to the scale of our DFT code's r²SCAN. Only the shift depends on a structure that a learned potential relaxed. The nearest is in space group Pbam, and is estimated to lie about 5 meV per atom higher.", "The relaxed crystal is itself among the listed phases, one from the Materials Project, and the Materials Project or the COD lists a sample in its space group.", "No lower state came from starting with parallel spins."]}, "run_times": {"relaxation_and_ground_state": ["Our DFT code, r²SCAN single point, 6 runs (8 atoms): from 9 s (300 k-points, light settings) to 77 s (300 k-points, spin-polarised, light settings) on 4 vCPUs, summing to 2.8 min.", "Our DFT code, r²SCAN relaxation, 2 runs (8 atoms): 18 s (792 k-points, 5 steps) and 29 s (300 k-points, 7 steps) on 16 vCPUs.", "Our DFT code, r²SCAN relaxation (8 atoms, 128 k-points, 6 steps): 64 s on 4 vCPUs (Intel Xeon).", "Our DFT code, r²SCAN single point with band energies (8 atoms, 360 k-points, bands at 283 k-points): 13 s on 16 vCPUs (Intel Xeon).", "Our DFT code, r²SCAN single point with density of states (8 atoms, 192 k-points, 1,536-point k-mesh for the density of states): 7 s on 16 vCPUs (AMD EPYC).", "Our DFT code, r²SCAN+SOC single point with density of states (8 atoms, 192 k-points, 1,536-point k-mesh for the density of states): 64 s on 16 vCPUs (AMD EPYC).", "Together these used 50 vCPU-minutes."]}}